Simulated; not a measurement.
{"formula": "Bi2NiMnO6", "space_group": "P2_1/c", "property": "band gap and magnetic moments under pressure", "method": {"name": "r²SCAN+U (U = 2.4 eV on Ni and 1.7 eV on Mn), from cells of slightly less and more volume with the shape and atoms relaxed, at 0 K", "program": "dft", "known_error": "In our tests of r²SCAN on nine mostly stiff crystals without moments, the gap's dE/d ln V was on average 1.0 eV from the measured one and its dE/dP 7 meV per GPa, though a soft crystal's error per GPa can be many times that, and those tests say nothing of a magnet's slopes."}, "notes": ["The slopes leave out spin–orbit coupling, which can change them.", "The remaining notes are on the crystal's structure and ground state.", "In our tests on oxides, the gap in r²SCAN with a U missed measured ones by 0.5 eV on average, and was about as often too wide as too narrow.", "r²SCAN+U can choose the wrong magnetic order, or give one to a crystal that really has none."], "caution": "Some of these results are doubtful; see the notes after them.", "structure": {"cell": {"a": 5.359, "b": 5.624, "c": 9.371, "beta": 124.77}, "sites": [["Bi", "4e", 0.235, 0.0554, 0.7425], ["Ni", "2a", 0, 0, 0], ["Mn", "2d", 0.5, 0, 0.5], ["O", "4e", 0.1702, 0.1888, 0.4662], ["O", "4e", 0.2586, 0.7198, 0.4525], ["O", "4e", 0.3442, 0.0291, 0.2589]], "relaxed_in": "r²SCAN+U (U = 2.4 eV on Ni and 1.7 eV on Mn)", "starting_structure": "a calculated one from the Materials Project"}, "values": {"gap_slope_with_pressure_meV_per_GPa": null, "gap_slope_with_log_volume_eV": null, "least_direct_gap_slope_with_log_volume_eV": null, "log_moment_slope_with_log_volume": 0.23, "hydrostatic_bulk_modulus_GPa": 134}, "ground_state": {"method": "r²SCAN+U", "program": "dft", "energy_above_hull_meV_per_atom": 19, "band_gap_eV": 1.1, "band_gap_with_spin_orbit_eV": 1.01, "magnetic_order": "ferromagnetic"}, "notes_on_the_results": {"notes": ["With 2% less and more volume (steps of 0.02 in ln V), and the shape and atoms relaxed, in the same magnetic order, the pressure changes by +3.23 and −2.15 GPa, which is a bulk modulus of 134 GPa. Each 1% of volume changes a by 0.11%, b by 0.60% and c by 0.31%, and the angles too.", "The r²SCAN+U gap changes by +45 meV when squeezed and by +5 meV when stretched. Those make no single slope. The squeezed side alone gives a dE/d ln V of −2.24 eV and the stretched side 0.23, and neither counts as a result.", "The least direct gap changes by +38 meV when squeezed and by +11 meV when stretched. Those make no single slope. The squeezed side alone gives a dE/d ln V of −1.88 eV and the stretched side 0.57, and neither counts as a result.", "The integral of the spin density's size, which is 0.54 μB per atom, changes by −0.49% when squeezed and by +0.44% when stretched, so d ln m/d ln V is 0.23. The net moment doesn't change."]}, "run_times": {"this_property": ["r²SCAN+U relaxation in a fixed cell, 9 runs (20 atoms, 168 k-points, spin-polarised): from 55 s (4 steps) to 94 s (6 steps) on 16 vCPUs (AMD EPYC), summing to 11 min.", "r²SCAN+U single point with band energies, 3 runs (20 atoms, 168 k-points, spin-polarised): from 27 s (bands at 72 k-points) to 29 s (bands at 82 k-points) on 16 vCPUs (AMD EPYC), summing to 84 s.", "Together these used 3.4 vCPU-hours."]}}